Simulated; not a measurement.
{"formula": "Ce4Y2O11", "space_group": "P-4m2", "property": "relaxed structure and formation energy", "method": {"name": "r²SCAN", "program": "dft", "known_error": "On oxides and halides in our tests, it missed measured formation enthalpies by 0.07 eV per atom and volumes by 1% on average. Its competing phases and elements may have used any of our builds. Put on one zero, their energies agreed within 0.13 meV per atom in nine of ten, but about one magnetic run in fifty ended in another state."}, "notes": ["A learned potential took the relaxation's first steps, and DFT finished it. No distortion of lower symmetry was looked for, except any that an order of spins or orbitals brings, so the crystal may be unstable against one.", "The hull is built from a list of measured and predicted phases of these elements, in the same method. Most of those were relaxed by a learned potential and then loosely by DFT, which in a few left the potential's cell as it was.", "In our tests the cohesive energies of 22 transition metals missed by 0.4 eV per atom on average, and a compound carries its elements' errors in proportion.", "A label such as Ce1 counts that element's sites, in the structure's order.", "The formation energy is relative to fcc Ce, hcp Y (ferromagnetic in r²SCAN, unlike the real metal; the moments lower that metal by about 40 meV per Y atom) and O₂ molecules.", "Our list of phases has no other structure of this formula, so none was compared.", "The relaxed crystal is itself among the listed phases, one from the Materials Project.", "The gap in r²SCAN is typically 20 to 30% too narrow, by our tests."], "structure": {"cell": {"a": 3.836, "c": 16.219}, "sites": [["Ce", "2g", 0, 0.5, 0.0839], ["Ce", "2g", 0, 0.5, 0.7479], ["Y", "2g", 0, 0.5, 0.408], ["O", "1a", 0, 0, 0], ["O", "1b", 0.5, 0.5, 0], ["O", "1c", 0.5, 0.5, 0.5], ["O", "2e", 0, 0, 0.1723], ["O", "2e", 0, 0, 0.3481], ["O", "2f", 0.5, 0.5, 0.1639], ["O", "2f", 0.5, 0.5, 0.3269]], "relaxed_in": "r²SCAN", "before_relaxation": {"source": "a calculated one from the Materials Project", "space_group": "P-4m2", "cell": {"a": 3.859, "c": 16.351}, "sites": [["Ce", "2g", 0, 0.5, 0.0834], ["Ce", "2g", 0, 0.5, 0.7494], ["Y", "2g", 0, 0.5, 0.4068], ["O", "1a", 0, 0, 0], ["O", "1b", 0.5, 0.5, 0], ["O", "1c", 0.5, 0.5, 0.5], ["O", "2e", 0, 0, 0.1709], ["O", "2e", 0, 0, 0.3461], ["O", "2f", 0.5, 0.5, 0.1631], ["O", "2f", 0.5, 0.5, 0.3255]]}}, "values": {"formation_energy_eV_per_atom": -3.7, "energy_above_hull_meV_per_atom": 63, "cohesive_energy_eV_per_atom": 6.96, "band_gap_eV": 2.16, "gap_is_direct": true, "least_direct_gap_eV": 2.16, "density_g_per_cm3": 6.36, "volume_Å3_per_atom": 14.04, "magnetic_order": "none", "dimensions_of_bonding": 3, "is_polar": false, "nearest_neighbours_Å": {"Y–O": 2.15, "Ce–O": 2.27}, "neighbours": {"Ce1 and Ce2": "8 O at 2.27 to 2.47 Å [CeO₈ cube]", "Y": "6 O (2 at 2.15, 2 at 2.33 and 2 at 2.43 Å)", "O1, O2, O4 and O6": "4 Ce at 2.31 to 2.39 Å", "O3": "4 Y at 2.43 Å", "O5 and O7": "2 Y at 2.15 to 2.33 Å and 2 Ce at 2.27 to 2.47 Å"}, "shortest_distances_of_other_pairs_Å": {"Ce–Y": 3.71, "Ce–Ce": 3.84, "Y–Y": 3.84}, "lowest_mixture_of_other_formulas": [{"formula": "CeO2", "space_group": "Fm-3m", "share_of_atoms": 0.706, "formation_energy_eV_per_atom": -3.718, "structure_is_from": "the Materials Project"}, {"formula": "Y2O3", "space_group": "Ia-3", "share_of_atoms": 0.294, "formation_energy_eV_per_atom": -3.871, "structure_is_from": "the Materials Project"}], "energy_above_that_mixture_meV_per_atom": 63}, "notes_on_the_results": {"notes": ["Through its 8 O, Ce1 shares edges with 12 Ce. Through its 8 O, Ce2 shares edges with 8 Ce and 4 Y. Through its 6 O, Y shares edges with 4 Ce and 2 Y, and corners with 6 Y (Y–O–Y 112 to 126°).", "No moments survive from a start with parallel spins.", "The band gap is direct, at X."]}, "run_times": {"relaxation_and_ground_state": ["The learned potential PET-MAD, first guess at the structure, which DFT may not use (17 atoms): 14 s on 4 vCPUs (Intel Xeon).", "r²SCAN single point, 2 runs (17 atoms): 27 s (36 k-points, spin-polarised) and 34 s (196 k-points) on 4 vCPUs (Intel Xeon).", "r²SCAN relaxation (17 atoms, 36 k-points, 5 steps): 26 s on 4 vCPUs (Intel Xeon).", "r²SCAN single point with band energies, 2 runs (17 atoms, 36 k-points): 20 s (bands at 11 k-points) and 35 s (bands at 42 k-points) on 4 vCPUs (Intel Xeon).", "Together these used 10 vCPU-minutes."]}}